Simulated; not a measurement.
{"formula": "Mn3Ni12Cu", "space_group": "P4/mmm", "property": "magnetic moments under pressure", "method": {"name": "r²SCAN, from cells of slightly less and more volume with the shape and atoms relaxed, at 0 K", "program": "dft", "known_error": "In our tests of r²SCAN on three strongly magnetic metals, the net moment's fall with pressure was within 12% of the measured one in two of them, but three times too small in YFe₂, and in 29 crystals whose d ln m/d ln V was 1 or more, another meta-GGA found no magnetic order in half, and typically differed by a factor of two in the rest."}, "notes": ["The remaining notes are on the crystal's structure and ground state.", "r²SCAN can give a metal moments that are too large, or that the real one lacks, and can choose the wrong order."], "values": {"log_moment_slope_with_log_volume": 0.43, "hydrostatic_bulk_modulus_GPa": 197}, "structure": {"cell": {"a": 3.533, "c": 14.152}, "sites": [["Mn", "1a", 0, 0, 0], ["Mn", "2g", 0, 0, 0.2515], ["Ni", "1c", 0.5, 0.5, 0], ["Ni", "1d", 0.5, 0.5, 0.5], ["Ni", "2h", 0.5, 0.5, 0.2521], ["Ni", "4i", 0, 0.5, 0.1259], ["Ni", "4i", 0, 0.5, 0.3775], ["Cu", "1b", 0, 0, 0.5]], "relaxed_in": "r²SCAN", "starting_structure": "a calculated one from the Alexandria database"}, "ground_state": {"method": "r²SCAN", "program": "dft", "energy_above_hull_meV_per_atom": 17, "magnetic_order": "ferromagnetic"}, "notes_on_the_results": {"notes": ["With 2% less and more volume (steps of 0.02 in ln V), and the shape and atoms relaxed, in the same magnetic order, the pressure changes by +4.12 and −3.74 GPa, which is a bulk modulus of 197 GPa. Each 1% of volume changes a by 0.34% and c by 0.33%.", "The integral of the spin density's size, which is 1.34 μB per atom, changes by −0.86% when squeezed and by +0.85% when stretched, so d ln m/d ln V is 0.43. The net moment changes by −0.108 and +0.106 μB per formula unit."]}, "run_times": {"this_property": ["r²SCAN relaxation in a fixed cell, 5 runs (16 atoms, 484 k-points, spin-polarised): from 33 s (1 step) to 64 s (3 steps) on 16 vCPUs (Intel Xeon), summing to 3.9 min."]}}